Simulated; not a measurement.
{"series": "Core levels after adsorption of NbCl5 on α-Al₂O₃(0001)", "what_changes": "how the surface is ended", "about": "These values are gathered from the members' own records, and the series may have further members that aren't given here. A pair of members is compared in the methods that have both. The methods disagree on it if two put it in opposite orders, each by more than any stated margin, and it's otherwise too close to tell if one is within that margin. Signs are counted likewise. A percentage is null where the mean size is within the margin. Agreement between methods doesn't show that they're right.", "quantities": [{"quantity": "Nb 3d5/2 binding energy from the clean face's vacuum level, in eV", "methods_and_checks": ["Plane-wave PAW DFT in VASP 6.6.1, as the difference of total energies with and without a core hole, corrected on a surface for the hole's periodic images. Each functional takes the same structure, which r²SCAN+rVV10 in our DFT code relaxed, mostly from a learned potential's proposal. Each element's binding energies are tied to one measured line, so the functionals' agreement on their size shows little, and it's their changes between members that test them. The runs have a frozen core, and on our test molecules r²SCAN's 2p shifts of Al, Si, P and S were on average 6 to 7% larger than all-electron PySCF's, by up to 0.6 eV, and some metals' were off by as large a share or more. A small shift whose initial- and final-state parts nearly cancel can be off by a larger one. A member with unlike atoms of an element gives the sort that its note names. Unless the quantity names an element, that atom can be of another element from one member to the next, as the one that binds comes first. Outside metals each face has its own zero, its vacuum level, so a change of binding energy between faces includes that of their potentials, and spectra wouldn't show it as it stands. Members can differ in their site and coverage, and their own records have the known errors."], "members": [{"member": "bare α-Al₂O₃(0001)", "note": "3d5/2 of Nb in NbCl5, bonded to 5 Cl, and to 3 O of the surface; its own record has a doubt; its sort is unchecked against measurements. Its energy was slow to settle, probably as electrons drifted into a level that the hole pulls down, so every functional's value may include some or all of that transfer. Its values, but for PBEsol's, are from a second start, which stops sooner, with less transfer of electrons, and where a transfer is real the first may be the better.", "HSE06": 213.2, "PBEsol": 212.46}, {"member": "hydroxylated α-Al₂O₃(0001), with 15.3 bridging OH per nm²", "note": "3d5/2 of Nb in NbCl5, bonded to 5 Cl, and to O of the surface; its own record has a doubt; its sort is unchecked against measurements. Its energy was slow to settle, probably as electrons drifted into a level that the hole pulls down, so every functional's value may include some or all of that transfer. Its values, but for PBEsol's, are from a second start, which stops sooner, with less transfer of electrons, and where a transfer is real the first may be the better.", "HSE06": 212.27, "PBEsol": 211.43}]}, {"quantity": "shift from free NbCl5's Nb bonded to 5 Cl, in eV", "methods_and_checks": ["Plane-wave PAW DFT in VASP 6.6.1, as the difference of total energies with and without a core hole, corrected on a surface for the hole's periodic images. Each functional takes the same structure, which r²SCAN+rVV10 in our DFT code relaxed, mostly from a learned potential's proposal. Each element's binding energies are tied to one measured line, so the functionals' agreement on their size shows little, and it's their changes between members that test them. The runs have a frozen core, and on our test molecules r²SCAN's 2p shifts of Al, Si, P and S were on average 6 to 7% larger than all-electron PySCF's, by up to 0.6 eV, and some metals' were off by as large a share or more. A small shift whose initial- and final-state parts nearly cancel can be off by a larger one. A member with unlike atoms of an element gives the sort that its note names. Unless the quantity names an element, that atom can be of another element from one member to the next, as the one that binds comes first. Outside metals each face has its own zero, its vacuum level, so a change of binding energy between faces includes that of their potentials, and spectra wouldn't show it as it stands. Members can differ in their site and coverage, and their own records have the known errors."], "members": [{"member": "bare α-Al₂O₃(0001)", "note": "3d5/2 of Nb in NbCl5, bonded to 5 Cl, and to 3 O of the surface; counted from free NbCl5's Nb bonded to 5 Cl; its own record has a doubt; its sort is unchecked against measurements. Its energy was slow to settle, probably as electrons drifted into a level that the hole pulls down, so every functional's value may include some or all of that transfer. Its values, but for PBEsol's, are from a second start, which stops sooner, with less transfer of electrons, and where a transfer is real the first may be the better.", "HSE06": -1.52, "PBEsol": -1.67}, {"member": "hydroxylated α-Al₂O₃(0001), with 15.3 bridging OH per nm²", "note": "3d5/2 of Nb in NbCl5, bonded to 5 Cl, and to O of the surface; counted from free NbCl5's Nb bonded to 5 Cl; its own record has a doubt; its sort is unchecked against measurements. Its energy was slow to settle, probably as electrons drifted into a level that the hole pulls down, so every functional's value may include some or all of that transfer. Its values, but for PBEsol's, are from a second start, which stops sooner, with less transfer of electrons, and where a transfer is real the first may be the better.", "HSE06": -2.44, "PBEsol": -2.7}]}, {"quantity": "Cl 2p3/2 binding energy from the clean face's vacuum level, in eV", "methods_and_checks": ["Plane-wave PAW DFT in VASP 6.6.1, as the difference of total energies with and without a core hole, corrected on a surface for the hole's periodic images. Each functional takes the same structure, which r²SCAN+rVV10 in our DFT code relaxed, mostly from a learned potential's proposal. Each element's binding energies are tied to one measured line, so the functionals' agreement on their size shows little, and it's their changes between members that test them. The runs have a frozen core, and on our test molecules r²SCAN's 2p shifts of Al, Si, P and S were on average 6 to 7% larger than all-electron PySCF's, by up to 0.6 eV, and some metals' were off by as large a share or more. A small shift whose initial- and final-state parts nearly cancel can be off by a larger one. A member with unlike atoms of an element gives the sort that its note names. Unless the quantity names an element, that atom can be of another element from one member to the next, as the one that binds comes first. Outside metals each face has its own zero, its vacuum level, so a change of binding energy between faces includes that of their potentials, and spectra wouldn't show it as it stands. Members can differ in their site and coverage, and their own records have the known errors."], "members": [{"member": "bare α-Al₂O₃(0001)", "note": "2p3/2 of Cl in NbCl5, bonded to Nb, and to Al of the surface; its sort is unchecked against measurements", "r²SCAN": 204.64, "HSE06": 204.7, "PBEsol": 204.64}, {"member": "hydroxylated α-Al₂O₃(0001), with 15.3 bridging OH per nm²", "note": "2p3/2 of Cl in NbCl5, bonded to Nb; its own record has a doubt; its sort is unchecked against measurements", "r²SCAN": 203.1, "HSE06": 203.14, "PBEsol": 203.11}], "agreement": {"margin": 0.1, "all methods": {"on_each_member's_sign": {"agree": 2, "disagree": 0}, "on_each_pair's_order": {"agree": 1, "disagree": 0}}, "HSE06 against r²SCAN": {"on_each_member's_sign": {"agree": 2, "disagree": 0}, "on_each_pair's_order": {"agree": 1, "disagree": 0}, "mean_difference": 0.05, "mean_absolute_difference_as_percent_of_the_mean_size": 0.0, "mean_absolute_difference_in_changes_between_members_as_percent_of_their_mean_size": 1.3}, "PBEsol against r²SCAN": {"on_each_member's_sign": {"agree": 2, "disagree": 0}, "on_each_pair's_order": {"agree": 1, "disagree": 0}, "mean_difference": 0.005, "mean_absolute_difference_as_percent_of_the_mean_size": 0.0, "mean_absolute_difference_in_changes_between_members_as_percent_of_their_mean_size": 0.6}}}, {"quantity": "shift from free NbCl5's Cl bonded to Nb, in eV", "methods_and_checks": ["Plane-wave PAW DFT in VASP 6.6.1, as the difference of total energies with and without a core hole, corrected on a surface for the hole's periodic images. Each functional takes the same structure, which r²SCAN+rVV10 in our DFT code relaxed, mostly from a learned potential's proposal. Each element's binding energies are tied to one measured line, so the functionals' agreement on their size shows little, and it's their changes between members that test them. The runs have a frozen core, and on our test molecules r²SCAN's 2p shifts of Al, Si, P and S were on average 6 to 7% larger than all-electron PySCF's, by up to 0.6 eV, and some metals' were off by as large a share or more. A small shift whose initial- and final-state parts nearly cancel can be off by a larger one. A member with unlike atoms of an element gives the sort that its note names. Unless the quantity names an element, that atom can be of another element from one member to the next, as the one that binds comes first. Outside metals each face has its own zero, its vacuum level, so a change of binding energy between faces includes that of their potentials, and spectra wouldn't show it as it stands. Members can differ in their site and coverage, and their own records have the known errors."], "members": [{"member": "bare α-Al₂O₃(0001)", "note": "2p3/2 of Cl in NbCl5, bonded to Nb, and to Al of the surface; counted from free NbCl5's Cl bonded to Nb (the mean of 5 such atoms, at 205.83 eV in r²SCAN, which lie from 205.43 to 206.10); its sort is unchecked against measurements", "r²SCAN": -1.19, "HSE06": -1.18, "PBEsol": -1.2}, {"member": "hydroxylated α-Al₂O₃(0001), with 15.3 bridging OH per nm²", "note": "2p3/2 of Cl in NbCl5, bonded to Nb; counted from free NbCl5's Cl bonded to Nb (the mean of 5 such atoms, at 205.83 eV in r²SCAN, which lie from 205.43 to 206.10); its own record has a doubt; its sort is unchecked against measurements", "r²SCAN": -2.73, "HSE06": -2.74, "PBEsol": -2.73}], "agreement": {"margin": 0.1, "all methods": {"on_each_member's_sign": {"agree": 2, "disagree": 0}, "on_each_pair's_order": {"agree": 1, "disagree": 0}}, "HSE06 against r²SCAN": {"on_each_member's_sign": {"agree": 2, "disagree": 0}, "on_each_pair's_order": {"agree": 1, "disagree": 0}, "mean_difference": 0.0, "mean_absolute_difference_as_percent_of_the_mean_size": 0.5, "mean_absolute_difference_in_changes_between_members_as_percent_of_their_mean_size": 1.3}, "PBEsol against r²SCAN": {"on_each_member's_sign": {"agree": 2, "disagree": 0}, "on_each_pair's_order": {"agree": 1, "disagree": 0}, "mean_difference": -0.005, "mean_absolute_difference_as_percent_of_the_mean_size": 0.3, "mean_absolute_difference_in_changes_between_members_as_percent_of_their_mean_size": 0.6}}}, {"quantity": "shift from the substrate's own line, of a surface atom that the species has changed, in eV", "methods_and_checks": ["Plane-wave PAW DFT in VASP 6.6.1, as the difference of total energies with and without a core hole, corrected on a surface for the hole's periodic images. Each functional takes the same structure, which r²SCAN+rVV10 in our DFT code relaxed, mostly from a learned potential's proposal. Each element's binding energies are tied to one measured line, so the functionals' agreement on their size shows little, and it's their changes between members that test them. The runs have a frozen core, and on our test molecules r²SCAN's 2p shifts of Al, Si, P and S were on average 6 to 7% larger than all-electron PySCF's, by up to 0.6 eV, and some metals' were off by as large a share or more. A small shift whose initial- and final-state parts nearly cancel can be off by a larger one. A member with unlike atoms of an element gives the sort that its note names. Unless the quantity names an element, that atom can be of another element from one member to the next, as the one that binds comes first. Outside metals each face has its own zero, its vacuum level, so a change of binding energy between faces includes that of their potentials, and spectra wouldn't show it as it stands. Members can differ in their site and coverage, and their own records have the known errors."], "members": [{"member": "bare α-Al₂O₃(0001)", "note": "1s of surface O bonded to 3 Al, and to Nb of the species; its sort is unchecked against measurements", "r²SCAN": 0.93, "HSE06": 1.02, "PBEsol": 0.89}, {"member": "hydroxylated α-Al₂O₃(0001), with 15.3 bridging OH per nm²", "note": "1s of surface O bonded to H and Al, and to Nb of the species; its own record has a doubt; its sort is unchecked against measurements", "r²SCAN": 1.51, "HSE06": 1.56, "PBEsol": 1.38}], "agreement": {"margin": 0.1, "all methods": {"on_each_member's_sign": {"agree": 2, "disagree": 0}, "on_each_pair's_order": {"agree": 1, "disagree": 0}}, "HSE06 against r²SCAN": {"on_each_member's_sign": {"agree": 2, "disagree": 0}, "on_each_pair's_order": {"agree": 1, "disagree": 0}, "mean_difference": 0.07, "mean_absolute_difference_as_percent_of_the_mean_size": 5.7, "mean_absolute_difference_in_changes_between_members_as_percent_of_their_mean_size": 6.9}, "PBEsol against r²SCAN": {"on_each_member's_sign": {"agree": 2, "disagree": 0}, "on_each_pair's_order": {"agree": 1, "disagree": 0}, "mean_difference": -0.085, "mean_absolute_difference_as_percent_of_the_mean_size": 7.0, "mean_absolute_difference_in_changes_between_members_as_percent_of_their_mean_size": 15.5}}}]}